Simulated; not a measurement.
{"formula": "Ca2Nb2O7", "space_group": "P2_1", "property": "phonon spectrum", "method": {"name": "harmonic phonons by finite displacements in r²SCAN", "program": "The DFT code for the forces and phonopy 4.13 for the interpolation, with our own scripts for the force constants and sums", "known_error": "In our tests of r²SCAN on insulators without moments, the highest optical frequency at Γ, without any longitudinal shift, was typically 1.3% from the measured one (91 crystals) and the entropy at 298 K 1.2% (62), with nine in ten within about 6 and 4%, but one soft polar mode was 30% too low."}, "notes": ["The force constants are from frozen waves at 8 distinct wavevectors, on a superlattice that is at least 10 Å across.", "The LO–TO splitting is from Born charges and ε∞ found by perturbation theory with r²SCAN.", "The optical frequencies at Γ are without the shift of the longitudinal modes.", "The sums over the modes are given whether or not the crystal survives to each temperature, and leave out anharmonicity and thermal expansion.", "An instability between the calculated wavevectors could be missed, as could a weak one to a uniform strain.", "The Debye temperature is that of a Debye spectrum with the same mean frequency, and can lie far from the usual one, which rests on the sound waves.", "The dispersion's lines are in the reciprocal axes of the conventional cell, and run from Γ up to the wave that doubles the primitive cell. A point with * is interpolated, which is least sure for the lowest branches, and can make a real mode imaginary. At ζ = 0 the longitudinal modes have their shift for that direction. Only the lowest and the highest modes are listed, and … stands for the rest.", "Wavevectors q are in the reciprocal axes of the conventional cell.", "The remaining notes are on the crystal's structure and ground state.", "In a wide-gap oxide of Ti, V, Nb, Ta, Mo or W, the gap in r²SCAN is typically 0 to 15% below the measured edge of absorption, by our tests."], "values": {"has_imaginary_modes": false, "highest_frequency_cm-1": 893, "optical_frequencies_at_gamma_cm-1": [60, 70, 75, 82, 99, 102, 107, 111, 119, 120, 132, 134, 137, 139, 145, 145, 150, 156, 156, 158, 162, 164, 169, 171, 178, 181, 182, 185, 191, 194, 197, 198, 198, 208, 208, 209, 213, 217, 221, 224, 224, 228, 234, 234, 236, 240, 244, 248, 249, 253, 255, 258, 259, 264, 265, 267, 272, 276, 276, 280, 288, 289, 291, 293, 294, 304, 310, 313, 316, 321, 328, 334, 336, 344, 348, 355, 355, 359, 365, 368, 375, 380, 383, 384, 389, 395, 407, 407, 409, 429, 430, 439, 445, 453, 454, 457, 459, 475, 491, 494, 498, 502, 505, 527, 536, 541, 542, 553, 556, 560, 575, 605, 642, 643, 659, 675, 680, 685, 705, 721, 741, 792, 832, 837, 838, 856, 858, 874, 874], "highest_longitudinal_frequency_at_gamma_cm-1": 889, "frequencies_at_zone_boundary_cm-1": {"q = (0, 0, 1/2)": [30, 40, 48, 52, 65, 83, 84, 95, 103, 104, 112, 113, 123, 126, 136, 139, 139, 142, 143, 153, 153, 160, 161, 164, 166, 169, 174, 176, 178, 183, 188, 192, 195, 196, 199, 202, 205, 211, 211, 213, 216, 221, 225, 226, 233, 237, 238, 239, 242, 245, 248, 249, 256, 256, 260, 261, 263, 264, 266, 274, 276, 280, 281, 288, 289, 292, 293, 296, 302, 307, 315, 318, 321, 325, 335, 337, 342, 348, 350, 358, 365, 372, 374, 376, 382, 384, 387, 399, 401, 407, 410, 423, 438, 439, 441, 445, 453, 454, 455, 466, 478, 491, 495, 498, 502, 507, 528, 535, 541, 542, 556, 560, 578, 597, 612, 642, 644, 675, 677, 685, 703, 721, 739, 743, 832, 836, 838, 841, 857, 858, 874, 875], "q = (1/2, 0, 0)": [70, 77, 88, 91, 94, 98, 103, 105, 111, 116, 118, 120, 121, 124, 132, 134, 136, 141, 148, 154, 159, 160, 166, 168, 170, 174, 179, 180, 186, 190, 197, 198, 199, 203, 210, 211, 216, 217, 219, 220, 220, 222, 226, 228, 229, 234, 238, 239, 242, 245, 249, 251, 255, 256, 257, 262, 264, 265, 270, 271, 276, 280, 281, 289, 295, 296, 300, 307, 314, 315, 318, 319, 326, 332, 337, 338, 347, 348, 354, 357, 358, 359, 362, 364, 378, 379, 389, 392, 407, 411, 412, 414, 422, 428, 436, 438, 439, 442, 463, 466, 474, 476, 491, 492, 516, 517, 535, 536, 551, 551, 570, 571, 609, 623, 631, 643, 663, 664, 693, 699, 703, 724, 763, 772, 817, 820, 839, 841, 858, 859, 872, 874], "q = (1/2, 0, 1/2)": [72, 84, 91, 92, 93, 95, 98, 102, 112, 116, 117, 120, 121, 125, 134, 134, 138, 139, 151, 152, 156, 161, 166, 167, 170, 174, 181, 182, 184, 191, 192, 196, 202, 204, 208, 209, 215, 215, 218, 218, 220, 224, 226, 230, 231, 237, 237, 240, 242, 245, 250, 253, 254, 255, 259, 259, 266, 267, 269, 273, 276, 280, 280, 290, 294, 294, 300, 303, 304, 310, 322, 323, 327, 328, 337, 339, 348, 349, 351, 352, 357, 361, 365, 368, 379, 379, 390, 394, 398, 411, 412, 416, 424, 428, 438, 438, 438, 443, 463, 466, 473, 477, 491, 492, 517, 517, 535, 537, 550, 552, 570, 571, 610, 623, 631, 643, 662, 663, 695, 697, 703, 725, 764, 771, 816, 822, 840, 841, 858, 859, 872, 874], "q = (0, 1/2, 0)": [80, 80, 86, 86, 100, 100, 106, 106, 115, 115, 119, 119, 128, 128, 132, 132, 137, 137, 143, 143, 149, 149, 156, 156, 160, 160, 172, 172, 187, 187, 191, 191, 192, 192, 200, 200, 210, 210, 218, 218, 223, 223, 230, 230, 233, 233, 240, 240, 246, 246, 254, 254, 257, 257, 266, 266, 271, 271, 274, 274, 280, 280, 281, 281, 291, 291, 304, 304, 310, 310, 321, 321, 324, 324, 328, 328, 344, 344, 358, 358, 363, 363, 374, 374, 379, 379, 395, 395, 404, 404, 412, 412, 420, 420, 430, 430, 440, 440, 455, 455, 500, 500, 505, 505, 512, 512, 530, 530, 541, 541, 554, 554, 563, 563, 643, 643, 654, 654, 662, 662, 738, 738, 771, 771, 797, 797, 836, 836, 859, 859, 889, 889], "q = (0, 1/2, 1/2)": [81, 81, 87, 87, 98, 98, 106, 106, 114, 114, 120, 120, 127, 127, 133, 133, 139, 139, 143, 143, 148, 148, 153, 153, 161, 161, 172, 172, 185, 185, 191, 191, 194, 194, 198, 198, 209, 209, 217, 217, 227, 227, 230, 230, 233, 233, 240, 240, 246, 246, 251, 251, 260, 260, 267, 267, 272, 272, 274, 274, 277, 277, 281, 281, 288, 288, 307, 307, 312, 312, 320, 320, 325, 325, 330, 330, 344, 344, 357, 357, 364, 364, 373, 373, 377, 377, 397, 397, 403, 403, 414, 414, 420, 420, 431, 431, 439, 439, 455, 455, 500, 500, 504, 504, 512, 512, 531, 531, 541, 541, 556, 556, 563, 563, 643, 643, 654, 654, 662, 662, 738, 738, 769, 769, 797, 797, 836, 836, 859, 859, 888, 888], "q = (1/2, 1/2, 0)": [87, 87, 101, 101, 107, 107, 109, 109, 114, 114, 125, 125, 128, 128, 137, 137, 142, 142, 145, 145, 150, 150, 156, 156, 168, 168, 177, 177, 189, 189, 195, 195, 204, 204, 211, 211, 216, 216, 220, 220, 227, 227, 234, 234, 240, 240, 245, 245, 249, 249, 256, 256, 259, 259, 262, 262, 271, 271, 277, 277, 283, 283, 289, 289, 300, 300, 311, 311, 321, 321, 324, 324, 328, 328, 338, 338, 347, 347, 362, 362, 365, 365, 370, 370, 374, 374, 382, 382, 395, 395, 402, 402, 407, 407, 413, 413, 422, 422, 455, 455, 478, 478, 504, 504, 530, 530, 538, 538, 549, 549, 568, 568, 616, 616, 624, 624, 651, 651, 672, 672, 754, 754, 767, 767, 813, 813, 826, 826, 859, 859, 887, 887], "q = (1/2, 1/2, 1/2)": [91, 91, 100, 100, 104, 104, 113, 113, 116, 116, 123, 123, 128, 128, 137, 137, 141, 141, 145, 145, 150, 150, 155, 155, 168, 168, 178, 178, 188, 188, 192, 192, 207, 207, 211, 211, 214, 214, 221, 221, 227, 227, 236, 236, 241, 241, 246, 246, 252, 252, 255, 255, 258, 258, 262, 262, 271, 271, 275, 275, 280, 280, 290, 290, 299, 299, 314, 314, 318, 318, 324, 324, 328, 328, 340, 340, 348, 348, 359, 359, 364, 364, 370, 370, 376, 376, 382, 382, 395, 395, 404, 404, 409, 409, 415, 415, 419, 419, 453, 453, 479, 479, 505, 505, 530, 530, 538, 538, 548, 548, 568, 568, 616, 616, 623, 623, 651, 651, 672, 672, 754, 754, 767, 767, 813, 813, 826, 826, 859, 859, 887, 887]}, "dispersion_cm-1": {"(ζ, 0, 0)": {"ζ = 0": [0, 0, 0, 60, 70, 75, 82, 99, 102, 107, 113, 119, 120, 132, 134, 137, 142, "…", 841, 856, 858, 874, 876], "ζ = 1/4*": [40, 48, 68, 82, 87, 92, 99, 102, 107, 115, 118, 121, 124, 126, 128, "…", 844, 857, 858, 874, 875], "ζ = 1/2": [70, 77, 88, 91, 94, 98, 103, 105, 111, 116, 118, 120, 121, 124, 132, "…", 841, 859, 859, 872, 874]}, "(0, ζ, 0)": {"ζ = 0": [0, 0, 0, 60, 71, 82, 86, 99, 103, 109, 111, 119, 120, 132, 136, 137, 139, "…", 843, 858, 860, 874, 889], "ζ = 1/4*": [47, 61, 77, 83, 84, 89, 100, 103, 106, 111, 118, 123, 127, 129, 134, "…", 837, 860, 862, 880, 893], "ζ = 1/2": [80, 80, 86, 86, 100, 100, 106, 106, 115, 115, 119, 119, 128, 128, 132, 132, 137, 137, 143, 143, 149, 149, 155, 155, 160, 160, 172, 172, 187, 187, "…", 771, 771, 797, 797, 836, 836, 859, 859, 889, 889]}, "(0, 0, ζ)": {"ζ = 0": [0, 0, 0, 66, 70, 75, 82, 102, 104, 107, 119, 119, 123, 133, 134, 137, 139, "…", 842, 856, 858, 874, 875], "ζ = 1/4*": [19, 24, 38, 57, 63, 81, 84, 102, 104, 106, 113, 119, 121, 129, 137, "…", 841, 857, 858, 874, 875], "ζ = 1/2": [30, 40, 48, 52, 65, 83, 84, 95, 103, 104, 112, 113, 123, 126, 136, "…", 841, 857, 858, 874, 875]}}, "density_of_states": {"bin_width_cm-1": 50, "percent_of_modes": [0, 4, 11, 10, 13, 12, 9, 8, 7, 4, 5, 3, 2, 3, 2, 2, 3, 3]}, "mean_frequency_cm-1": 353, "mean_frequency_by_element_cm-1": {"Ca": 203, "Nb": 256, "O": 424}, "debye_temperature_of_the_mean_frequency_K": 677, "widest_gap_cm-1": 12, "branch_groups": [{"branches": 128, "range_cm-1": [0, 844], "kinetic_energy_percent": {"O": 63, "Ca": 19, "Nb": 19}}, {"branches": 2, "range_cm-1": [856, 864], "kinetic_energy_percent": {"O": 94}}, {"branches": 2, "range_cm-1": [872, 893], "kinetic_energy_percent": {"O": 92}}], "zero_point_energy_meV_per_atom": 65.7, "vibrational_free_energy_meV_per_atom": {"50 K": 66, "100 K": 64, "200 K": 56, "298 K": 39, "600 K": -47, "1000 K": -217}, "vibrational_entropy_J_per_K_mol_atoms": {"50 K": 0.9, "100 K": 4.3, "200 K": 12.5, "298 K": 19.4, "600 K": 34.5, "1000 K": 46.6}, "isochoric_heat_capacity_J_per_K_mol_atoms": {"50 K": 2.5, "100 K": 7.9, "200 K": 15.5, "298 K": 19.3, "600 K": 23.1, "1000 K": 24.2}, "isochoric_specific_heat_at_298_K_J_per_g_K": 0.561, "mean_on_site_force_constant_N_per_m": {"Ca": 115, "Nb": 528, "O": 209}, "rms_displacement_along_one_axis_at_298_K_Å": {"Ca": 0.089, "Nb": 0.062, "O": 0.085}, "rms_displacement_along_one_axis_at_0_K_Å": {"Ca": 0.05, "Nb": 0.032, "O": 0.057}, "rms_displacement_by_axis_at_298_K_Å": {"Ca": {"a": 0.081, "b": 0.083, "c": 0.1}, "Nb": {"a": 0.06, "b": 0.063, "c": 0.064}, "O": {"a": 0.083, "b": 0.084, "c": 0.089}}}, "measured": ["The measured standard entropy is 19.31 J/(K·mol of atoms), at 298.15 K, from the low-temperature heat capacity (Leitner et al., Journal of Thermal Analysis and Calorimetry, 2009).", "A measured entropy includes any share of the spins and of the conduction electrons, and what expansion adds, which a value at a fixed volume leaves out.", "Measured on Ca2Nb2O7 (phase not stated): heat capacity 218.1 J/(mol K) (298.15 K).", "Measured: standard entropy 212.4 J/(mol K) (298.15 K, relaxation calorimetry).", "Measured: standard entropy 212.4 J/(mol K), or 19.31 J/(K·mol of atoms) (298.15 K, relaxation calorimetry)."], "structure": {"cell": {"a": 7.677, "b": 5.484, "c": 13.432, "beta": 98.31}, "sites": [["Ca", "2a", 0.1398, 0, 0.0661], ["Ca", "2a", 0.23, 0.4196, 0.4144], ["Ca", "2a", 0.2829, 0.9034, 0.6233], ["Ca", "2a", 0.3581, 0.4278, 0.8982], ["Nb", "2a", 0.0323, 0.4177, 0.616], ["Nb", "2a", 0.0784, 0.9368, 0.823], ["Nb", "2a", 0.4119, 0.4411, 0.1742], ["Nb", "2a", 0.4739, 0.9171, 0.382], ["O", "2a", 0.0163, 0.0981, 0.6807], ["O", "2a", 0.05, 0.6866, 0.52], ["O", "2a", 0.0731, 0.206, 0.9047], ["O", "2a", 0.1171, 0.611, 0.7244], ["O", "2a", 0.1358, 0.716, 0.9269], ["O", "2a", 0.1729, 0.3327, 0.1941], ["O", "2a", 0.2225, 0.9837, 0.3899], ["O", "2a", 0.2716, 0.3151, 0.5873], ["O", "2a", 0.3269, 0.0067, 0.8022], ["O", "2a", 0.3664, 0.7328, 0.1149], ["O", "2a", 0.4128, 0.2374, 0.0617], ["O", "2a", 0.4277, 0.5947, 0.3215], ["O", "2a", 0.4608, 0.6849, 0.5213], ["O", "2a", 0.4964, 0.608, 0.7274]], "relaxed_in": "r²SCAN", "starting_structure": "a calculated one from the Materials Project"}, "ground_state": {"method": "r²SCAN", "program": "dft", "energy_above_hull_meV_per_atom": 0, "magnetic_order": "none"}, "notes_on_the_results": {"notes": ["The zone's boundary is listed only where a wave doubles the cell. The softest mode there has 48% of its kinetic energy on Nb, 32% on O and 19% on Ca, and moves the atoms mostly along b."]}, "run_times": {"this_property": ["r²SCAN single point, 595 runs: from 15 s (44 atoms, 32 k-points) to 83 s (88 atoms, 16 k-points) on 16 vCPUs (AMD EPYC), summing to 7.6 h.", "r²SCAN DFPT permittivity and Born charges with their ground state (44 atoms, 18 k-points, further k-points of its own for the field's response): 73 s on 16 vCPUs (AMD EPYC).", "phonopy, phonon spectrum and thermal properties from given force constants (44 atoms): 12 s on 4 vCPUs (AMD EPYC).", "phonopy, phonon density of states from given force constants (44 atoms): 5 s on 4 vCPUs (AMD EPYC).", "phonopy, phonon dispersion from given force constants (44 atoms): 2 s on 4 vCPUs (AMD EPYC).", "Together these used 122 vCPU-hours."]}}